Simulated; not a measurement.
{"material": "amorphous Ge₂₉As₁₆S₅₅", "family": "infrared chalcogenide glasses", "design": {"base": "S", "second": "Ge", "second_percent": 29, "third": "As", "third_percent": 16, "fourth": null, "fourth_percent": 0}, "nominal_atomic_percent": {"As": 16.0, "Ge": 29.0, "S": 55.0}, "method": "One cell of this glass, which learned potentials quenched from the melt and DFT then relaxed. One cell's values scatter about the glass's. The melts were cooled under a load, which was chosen to bring six trial glasses near their measured densities. So fast a quench leaves more disorder than a real glass has, and the composition may really crystallise or unmix. VASP then calculated the cells in r²SCAN+rVV10 at one k-point, without spin. A cell counts as relaxed if no force is over 0.15 eV/Å. A learned potential proposes how the ions follow a strain or a field, and directions in which it slides are pinned. That can leave one cell's modulus a fifth too high. The moduli are Voigt's averages, an upper bound. Neighbours are counted within 0.4 Å of the sum of their covalent radii but not across four-membered rings, and their means are over the atoms. The mean bond length averages each kind of bond's median. The formation energy is from the elements' crystals and molecules, whose runs had their own cutoff and k-meshes, with no correction. The electrons' responses are plain r²SCAN's. The spectrum is of independent electrons on a finer mesh, with the empty bands raised by HSE06's shift. Tauc's line is fitted where α is 100,000 to 400,000 per cm. The index is at 1550 nm, from that spectrum alone. The index leaves out the defects' absorption, below the Tauc gap or under 0.25 eV in r²SCAN. A nearly gapless cell's index can be a fifth from the others'.", "check_against_measurements": {"summary": "Against measurements on chalcogenide films and glasses, this method's mean error, and its root-mean-square error in a change, were: density 3% low and 4% (32 cases, and 1 with no value); Young's modulus 14% low and 20% (32 cases); index 7% high and 11% (18 cases); dielectric constant κ 4% high and 24% (8 cases, and 2 with no value); Tauc gap 22% low and 29% (27 cases). Over amorphous materials of all sorts, they were 1% high and 2% for 50 bond lengths, and 1% high and 13% for 53 coordination numbers. Between like materials the Tauc gap did no better than predicting no change. There were too few cases to judge dielectric constant κ. No formation energy or thermal conductivity was compared.", "properties": {"density": {"bar": "met", "least_change_taken_as_resolved": "10%"}, "Young's modulus": {"bar": "missed, with an error in a change of 20%, against a bar of 13% and 44% for predicting no change", "least_change_taken_as_resolved": "22%"}, "refractive index": {"bar": "missed, with an error in a change of 11%, against a bar of 3.5% and 22% for predicting no change", "least_change_taken_as_resolved": "13%"}, "mean bond length": {"bar": "missed, with an error in a change of 2.7% among films, against a bar of 2% and 22% for predicting no change", "least_change_taken_as_resolved": "4%"}, "mean coordination number": {"bar": "missed, with an error in a change of 13% (15% among films), against a bar of 10% and 69% for predicting no change", "least_change_taken_as_resolved": "17%"}}, "failed": {"Tauc gap, between like materials": "an error in a change of 29%, against a bar of 9% and 24% for predicting no change"}}, "atoms_in_the_cell": {"As": 16, "Ge": 29, "S": 55}, "density_g_per_cm3": 3.233, "youngs_modulus_gpa": 23.446, "mean_coordination": 2.72, "mean_bond_length_angstrom": 2.297, "formation_energy_ev_per_atom": -0.182, "static_dielectric_constant": 9.459, "refractive_index": 2.491, "tauc_gap_ev": 1.725, "bulk_modulus_gpa": 15.065, "shear_modulus_gpa": 9.449, "electronic_dielectric_constant": 6.345, "hse06_gap_between_levels_at_gamma_ev": 1.324, "failures": [], "structure_from_the_learned_potential": {"cubic_cell_side_angstrom": 13.701, "positions_angstrom": {"As": [[13.648, 0.747, 9.492], [6.633, 1.462, 6.973], [12.316, 8.248, 13.652], [2.535, 13.149, 1.071], [2.624, 11.87, 9.254], [9.095, 2.909, 9.32], [1.088, 6.704, 6.36], [10.451, 8.543, 5.215], [0.362, 7.262, 8.667], [8.699, 10.806, 10.637], [12.597, 2.884, 10.3], [10.457, 1.919, 11.179], [11.32, 2.839, 8.195], [9.07, 9.515, 12.792], [8.986, 13.189, 5.761], [11.906, 0.444, 7.731]], "Ge": [[1.17, 0.798, 13.13], [4.233, 13.647, 12.066], [1.777, 2.023, 8.269], [7.834, 0.903, 13.095], [10.206, 11.427, 3.068], [7.544, 9.177, 7.11], [12.426, 2.27, 1.28], [4.156, 3.793, 13.698], [8.184, 5.84, 8.124], [4.505, 4.32, 3.654], [3.136, 7.212, 10.166], [8.914, 2.812, 1.144], [10.521, 13.648, 9.696], [5.905, 3.644, 6.108], [6.544, 13.485, 5.14], [1.796, 6.094, 2.263], [11.301, 5.424, 0.702], [11.532, 5.133, 7.141], [5.867, 8.06, 11.905], [8.293, 8.568, 3.9], [5.784, 6.716, 1.662], [6.142, 13.138, 1.709], [1.395, 10.438, 6.14], [1.624, 0.041, 5.787], [4.589, 10.218, 8.939], [12.977, 12.662, 1.092], [7.598, 13.043, 11.051], [2.729, 7.857, 13.572], [4.455, 12.221, 4.54]], "S": [[11.034, 7.433, 1.661], [9.634, 4.502, 13.336], [6.109, 5.136, 7.776], [3.815, 8.21, 8.27], [2.602, 1.334, 11.457], [8.126, 10.651, 3.079], [5.448, 13.339, 10.268], [7.93, 12.579, 0.573], [11.623, 10.039, 4.06], [10.805, 11.673, 10.73], [10.854, 8.496, 11.898], [8.406, 13.575, 9.009], [4.131, 6.569, 3.227], [0.319, 8.638, 5.397], [1.717, 5.628, 9.58], [10.579, 1.268, 0.657], [12.903, 6.136, 13.011], [4.928, 8.486, 0.333], [11.11, 11.452, 1.012], [3.417, 3.17, 2.154], [4.888, 11.443, 2.436], [5.411, 0.988, 0.036], [3.096, 0.271, 4.177], [12.003, 4.132, 2.415], [3.547, 10.374, 5.516], [4.89, 6.236, 11.115], [11.994, 6.51, 8.849], [6.148, 4.917, 0.506], [9.208, 5.075, 9.939], [7.895, 7.183, 2.173], [3.337, 11.893, 13.018], [2.512, 5.653, 0.029], [0.175, 12.126, 5.358], [6.318, 10.956, 7.689], [1.097, 11.52, 1.633], [13.141, 13.181, 12.625], [7.841, 7.911, 8.897], [3.038, 13.515, 7.652], [9.465, 5.564, 6.295], [6.654, 8.139, 5.362], [13.125, 5.403, 5.584], [6.69, 4.233, 4.086], [1.585, 8.376, 1.638], [9.537, 10.054, 6.64], [0.283, 2.836, 13.461], [6.491, 0.996, 3.22], [10.07, 13.512, 3.807], [1.036, 10.616, 8.378], [13.332, 0.67, 2.538], [5.516, 10.068, 11.052], [7.942, 7.559, 12.291], [0.688, 1.962, 6.123], [2.137, 8.678, 11.591], [3.711, 3.863, 5.675], [8.695, 1.734, 6.043]]}}, "structure_relaxed_by_dft": {"cubic_cell_side_angstrom": 13.756, "positions_angstrom": {"As": [[13.617, 0.512, 9.314], [6.786, 1.404, 6.895], [12.329, 8.331, 13.726], [2.586, 13.308, 1.01], [2.553, 11.902, 9.162], [9.241, 2.941, 9.21], [1.022, 6.691, 6.582], [10.432, 8.531, 5.286], [0.208, 7.399, 8.845], [8.711, 10.864, 10.831], [12.759, 2.769, 9.837], [10.715, 2.047, 11.03], [11.322, 2.85, 7.814], [8.976, 9.531, 12.96], [9.671, 13.408, 6.171], [11.924, 13.073, 7.994]], "Ge": [[1.165, 0.848, 13.117], [4.215, 13.756, 12.037], [1.677, 1.821, 8.131], [7.865, 0.822, 12.954], [10.422, 11.554, 3.296], [7.522, 9.236, 7.191], [12.51, 2.345, 1.234], [4.168, 3.911, 13.749], [8.097, 5.875, 8.215], [4.576, 4.289, 3.644], [3.023, 7.276, 10.287], [8.891, 2.751, 0.923], [10.52, 13.632, 9.852], [6.02, 3.588, 6.082], [6.922, 13.294, 5.135], [1.777, 6.205, 2.396], [11.357, 5.478, 0.701], [11.459, 5.225, 7.383], [5.786, 8.12, 11.974], [8.311, 8.761, 3.949], [5.781, 6.82, 1.713], [6.271, 13.162, 1.65], [1.491, 10.387, 6.01], [1.682, 13.697, 5.636], [4.527, 10.244, 8.976], [13.093, 12.766, 1.084], [7.439, 13.014, 10.979], [2.663, 7.899, 13.694], [4.624, 12.269, 4.504]], "S": [[11.074, 7.487, 1.68], [9.689, 4.575, 13.374], [6.056, 5.171, 7.69], [3.735, 8.217, 8.372], [2.583, 1.406, 11.448], [8.291, 10.884, 3.17], [5.316, 13.459, 10.172], [8.075, 12.654, 0.49], [11.709, 9.998, 4.216], [10.354, 12.207, 11.624], [10.789, 8.585, 12.028], [8.423, 13.557, 9.019], [4.175, 6.579, 3.303], [0.442, 8.532, 5.324], [1.544, 5.719, 9.761], [10.672, 1.281, 0.709], [12.912, 6.238, 13.025], [4.86, 8.548, 0.372], [11.259, 11.524, 1.2], [3.459, 3.181, 2.129], [4.95, 11.507, 2.303], [5.508, 0.971, 13.702], [3.237, 0.284, 4.148], [12.174, 4.224, 2.384], [3.64, 10.382, 5.485], [4.782, 6.284, 11.23], [11.886, 6.713, 9.025], [6.167, 5.035, 0.537], [9.092, 5.074, 10.028], [7.884, 7.385, 2.195], [3.314, 12.013, 13.004], [2.444, 5.701, 0.138], [0.263, 12.054, 5.192], [6.31, 11.012, 7.817], [1.199, 11.661, 1.63], [13.224, 13.225, 12.634], [7.663, 7.944, 8.979], [3.071, 13.462, 7.53], [9.423, 5.729, 6.417], [6.627, 8.334, 5.359], [13.098, 5.429, 5.823], [6.763, 4.232, 4.032], [1.53, 8.459, 1.708], [9.565, 10.039, 6.775], [0.272, 2.889, 13.42], [6.631, 0.877, 3.229], [10.692, 13.583, 4.138], [1.034, 10.603, 8.234], [13.519, 0.762, 2.451], [5.361, 10.119, 11.128], [7.86, 7.597, 12.351], [0.66, 1.819, 5.98], [2.058, 8.76, 11.727], [3.797, 3.743, 5.644], [8.871, 1.783, 6.022]]}}, "run_times": ["melt and quench on a learned NEP in LAMMPS, and an anneal on PET-MAD-S 1.6, 6 runs (100 atoms): 772 to 1,557 s each on 4 vCPUs (AMD EPYC, Intel Xeon).", "r²SCAN+rVV10 relaxation in VASP, 6 runs (100 atoms): 372 to 7,553 s each on 16 vCPUs (AMD EPYC).", "r²SCAN response to a field in VASP, 2 runs (100 atoms): 2,012 to 3,920 s each on 16 vCPUs (AMD EPYC).", "r²SCAN+rVV10 force constants in VASP, 2 runs (100 atoms): 655 to 955 s each on 16 vCPUs (AMD EPYC).", "r²SCAN+rVV10 elastic constants in VASP, 6 runs (100 atoms): 788 to 4,052 s each on 16 vCPUs (AMD EPYC, Intel Xeon).", "HSE06 levels in VASP, 4 runs (100 atoms): 128 to 1,866 s each on 16 vCPUs (AMD EPYC).", "r²SCAN optical spectrum in VASP, 4 runs (100 atoms): 561 to 997 s each on 16 vCPUs (AMD EPYC).", "r²SCAN response to a field in VASP, with no result, 2 runs: 118 to 415 s each on 16 vCPUs (AMD EPYC)."]}